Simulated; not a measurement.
{"formula": "C3H8ClNO2", "space_group": "P2_12_12_1", "property": "effective masses", "method": {"name": "r²SCAN+rVV10 without spin–orbit coupling or phonons, as the bare bands' conductivity masses, averaged over each edge's carriers at 300 K", "program": "The DFT code and BoltzTraP2 26.3.1"}, "notes": ["A carrier's mass is the harmonic mean over directions.", "The distance to the next band is the least at one k-point, among the states within 0.1 eV of the edge.", "Values are capped at 50 mₑ. A heavier mass is only rough, and the interpolation's noise can make it far too light.", "Coordinates of k are in the reciprocal axes of the conventional cell.", "The remaining notes are on the crystal's structure and ground state.", "In a crystal of molecules, the gap in r²SCAN+rVV10 was typically 35 to 45% narrower than by G₀W₀ in our tests."], "caution": "Some of these results are doubtful; see the notes after them.", "structure": {"cell": {"a": 5.069, "b": 7.115, "c": 17.07}, "sites": [["C", "4a", 0.1461, 0.1334, 0.3771], ["C", "4a", 0.1485, 0.7174, 0.8931], ["C", "4a", 0.1746, 0.048, 0.2958], ["H", "4a", 0.0183, 0.9452, 0.2864], ["H", "4a", 0.0482, 0.6977, 0.1156], ["H", "4a", 0.0196, 0.8898, 0.4319], ["H", "4a", 0.0478, 0.4693, 0.8634], ["H", "4a", 0.1591, 0.1561, 0.2509], ["H", "4a", 0.1599, 0.0435, 0.4932], ["H", "4a", 0.1507, 0.0861, 0.9326], ["H", "4a", 0.1343, 0.0216, 0.7899], ["O", "4a", 0.0247, 0.2373, 0.5578], ["O", "4a", 0.179, 0.569, 0.8484], ["N", "4a", 0.1719, 0.986, 0.438], ["Cl", "4a", 0.1747, 0.759, 0.5996]], "relaxed_in": "r²SCAN+rVV10", "starting_structure": "a measured one from the Crystallography Open Database"}, "values": {"electron_mass_mₑ": 13, "electron_masses_by_direction_mₑ": {"along a": 6.7, "along c": 14, "along b": "over 50"}, "electron_density_of_states_mass_mₑ": 15, "effective_density_of_conduction_states_at_300_K_per_cm3": 1.4e+21, "conduction_bottom_at": "near k = (0.38, 0, 0)", "distance_to_the_next_conduction_band_eV": 0.0, "hole_mass_mₑ": 8.1, "hole_masses_by_direction_mₑ": {"along c": 4.0, "along a": 16, "along b": 18}, "hole_density_of_states_mass_mₑ": 7.9, "effective_density_of_valence_states_at_300_K_per_cm3": 5.6e+20, "valence_top_at": "Γ", "distance_to_the_next_valence_band_eV": 0.0}, "ground_state": {"method": "r²SCAN+rVV10", "program": "dft", "energy_above_hull_meV_per_atom": 120, "magnetic_order": "none"}, "notes_on_the_results": {"notes": ["Electrons, whose edge lies at a point near k = (0.38, 0, 0): 6.73 mₑ along a, 13.8 along c and 53 along b, with a harmonic mean of 12.5. Their density-of-states mass, with all bands and valleys, is 14.8 mₑ. At the edge's own wavevector, the next band lies 0.07 eV higher. Among the states within 0.1 eV of the edge, that vertical distance falls to zero.", "A check of the slopes at some points suggests that the interpolation makes the holes about 10% too heavy.", "The remaining notes are on the crystal's structure and ground state.", "Its volume ends 6% smaller than in the measured structure from which it began. The calculation leaves out thermal and zero-point expansion.", "Learned potentials relaxed some other structures of this formula and put them higher, and DFT didn't calculate them, so one may still be lower."], "on_the_method": {"known_error": "We have no test on crystals of molecules or on bands as narrow as its electrons' and holes', whose masses depend strongly on the functional, and whose real carriers often hop as small polarons."}}, "run_times": {"this_property": ["r²SCAN+rVV10 single point with band energies, 7 runs (60 atoms, 16 k-points): from 11 s (bands at 2 k-points) to 2.5 min (bands at 320 k-points) on 16 vCPUs, summing to 7.4 min.", "BoltzTraP2, band interpolation and Boltzmann transport (60 atoms, 15 bands, 319 irreducible k-points): 12 s on 4 vCPUs (AMD EPYC).", "Together these used 2.0 vCPU-hours."]}}